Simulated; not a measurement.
{"formula": "La2CuAu2", "space_group": "C2/m", "property": "relaxed structure and formation energy", "method": {"name": "r²SCAN", "program": "our DFT code", "known_error": "On alloys and other crystals with few anions or none in our tests, it missed measured formation enthalpies by 0.05 eV per atom and volumes by 1.5% on average. Its competing phases and elements may have used any of our builds. Put on one zero, their energies agreed within 0.13 meV per atom in nine of ten, but about one magnetic run in fifty ended in another state."}, "notes": ["The values with spin–orbit coupling rest on a further run, with no atom moved. All the others leave it out. In our tests on six compounds, our DFT code and VASP differed by 0.01 eV per atom on average in the coupling's effect on the formation energy.", "The hull is built from a list of measured and predicted phases of these elements, in the same method. Most of those were relaxed by a learned potential and then loosely by DFT, which in a few left the potential's cell as it was.", "In our tests the cohesive energies of 22 transition metals missed by 0.4 eV per atom on average, and a compound carries its elements' errors in proportion.", "The states at the Fermi level are averaged over about 0.1 eV.", "A label such as La1 counts that element's sites, in the structure's order.", "The formation energy is relative to double hcp La, fcc Cu and fcc Au.", "Our list of phases has no other structure of this formula, so none was compared."], "structure": {"cell": {"a": 11.109, "b": 4.291, "c": 11.619, "beta": 116.84}, "sites": [["La", "4i", 0.0385, 0, 0.3542], ["La", "4i", 0.1884, 0, 0.1117], ["Cu", "4i", 0.2781, 0, 0.6783], ["Au", "4i", 0.3574, 0, 0.4194], ["Au", "4i", 0.4749, 0, 0.1194]], "relaxed_in": "r²SCAN", "before_relaxation": {"source": "a calculated one from the Alexandria database", "space_group": "C2/m", "cell": {"a": 11.073, "b": 4.361, "c": 11.53, "beta": 116.21}, "sites": [["La", "4i", 0.0302, 0, 0.3509], ["La", "4i", 0.1887, 0, 0.1145], ["Cu", "4i", 0.2819, 0, 0.673], ["Au", "4i", 0.3548, 0, 0.4247], ["Au", "4i", 0.4727, 0, 0.1181]]}}, "values": {"formation_energy_eV_per_atom": -0.694, "energy_above_hull_meV_per_atom": 29, "cohesive_energy_eV_per_atom": 4.41, "band_gap_eV": 0.0, "states_at_fermi_level_per_eV_per_atom": 0.76, "unenhanced_sommerfeld_coefficient_mJ_per_K2_per_mol_of_atoms": 1.8, "density_g_per_cm3": 9.88, "volume_Å3_per_atom": 24.71, "magnetic_order": "none", "formation_energy_with_spin_orbit_eV_per_atom": -0.717, "band_gap_with_spin_orbit_eV": 0.0, "states_at_fermi_level_with_spin_orbit_per_eV_per_atom": 0.71, "dimensions_of_bonding": 3, "is_polar": false, "nearest_neighbours_Å": {"Cu–Au": 2.57, "La–Cu": 3.1}, "neighbours": {"La1": "4 Cu (2 at 3.10, 1 at 3.36 and 1 at 3.50 Å), 7 Au at 3.18 to 3.29 Å and 2 La at 3.85 and 3.86 Å", "La2": "2 Cu at 3.14 Å, 6 Au at 3.14 to 3.27 Å and 2 La at 3.80 and 3.86 Å", "Cu": "3 Au (2 at 2.57 and 1 at 2.69 Å) and 6 La at 3.10 to 3.50 Å", "Au1": "2 Cu at 2.57 Å (113° apart), 1 Au at 2.86 Å and 6 La at 3.18 to 3.27 Å", "Au2": "1 Cu at 2.69 Å, 1 Au at 3.07 Å and 7 La at 3.14 to 3.29 Å"}, "lowest_mixture_of_other_formulas": [{"formula": "LaAu", "space_group": "Cmcm", "share_of_atoms": 0.677, "formation_energy_eV_per_atom": -0.9, "structure_is_from": "the Materials Project"}, {"formula": "LaCu13", "space_group": "Fm-3c", "share_of_atoms": 0.215, "formation_energy_eV_per_atom": -0.077, "structure_is_from": "the Materials Project"}, {"formula": "La3Au4", "space_group": "R-3", "share_of_atoms": 0.108, "formation_energy_eV_per_atom": -0.904, "structure_is_by_analogy": true}], "energy_above_that_mixture_meV_per_atom": 29}, "notes_on_the_results": {"notes": ["DFT reaches this structure both by itself and after a learned potential has taken the relaxation's first steps. No distortion of lower symmetry was looked for, except any that an order of spins or orbitals brings, so the crystal may be unstable against one.", "No lower state came from starting with parallel or opposed spins."]}, "run_times": {"relaxation_and_ground_state": ["The learned potential PET-MAD, first guess at the structure, which DFT may not use (10 atoms): 10 s on 4 vCPUs (AMD EPYC).", "Our DFT code, r²SCAN single point, 5 runs (10 atoms): from 12 s (128 k-points, light settings) to 21 s (48 k-points, spin-polarised) on 4 vCPUs (AMD EPYC), summing to 82 s.", "Our DFT code, r²SCAN single point, 9 runs: from 11 s (10 atoms, 128 k-points, spin-polarised, light settings) to 41 s (20 atoms, 72 k-points, spin-polarised, light settings) on 16 vCPUs (AMD EPYC), summing to 3.1 min.", "Our DFT code, r²SCAN relaxation, 2 runs (10 atoms): 9 s (72 k-points, 4 steps) and 34 s (196 k-points, 9 steps) on 16 vCPUs (AMD EPYC).", "Our DFT code, r²SCAN single point with band energies (10 atoms, 200 k-points, bands at 278 k-points): 45 s on 16 vCPUs (AMD EPYC).", "Our DFT code, r²SCAN single point with density of states (10 atoms, 100 k-points, 800-point k-mesh for the density of states): 17 s on 16 vCPUs (AMD EPYC).", "Our DFT code, r²SCAN+SOC single point with density of states (10 atoms, 100 k-points, 800-point k-mesh for the density of states): 67 s on 16 vCPUs (AMD EPYC).", "Together these used 1.7 vCPU-hours."]}}